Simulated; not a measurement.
{"formula": "GaVO2", "space_group": "C2/m", "property": "magnetic ordering temperature, exchange couplings and magnons", "method": {"name": "r²SCAN linear response, with a classical Monte Carlo", "program": "The DFT code and UppASD 6.0.2"}, "notes": ["The spins are turned slightly, with all the electrons free to relax, and the energy is mapped on E = −Σ J e·e over pairs of unit vectors, so a positive J favours parallel spins.", "The response leaves out the U with which the crystal was relaxed.", "The Curie–Weiss temperature is much rougher than an ordering temperature, and can have the wrong sign where couplings compete.", "A coupling's neighbours are the number of such pairs that an atom of its first site has, on average.", "The remaining notes are on the crystal's structure and ground state.", "r²SCAN+U can choose the wrong magnetic order, or give one to a crystal that really has none.", "With a U, an order of the d orbitals can distort a crystal far more than it really does."], "caution": "Some of these results are doubtful; see the notes after them.", "structure": {"cell": {"a": 5.069, "b": 2.898, "c": 6.461, "beta": 104.19}, "sites": [["Ga", "2a", 0, 0, 0], ["V", "2d", 0, 0.5, 0.5], ["O", "4i", 0.1063, 0, 0.326]], "relaxed_in": "r²SCAN+U (U = 1 eV on V)", "starting_structure": "a calculated one from the Alexandria database"}, "values": {"neel_temperature_K": 152, "mean_field_temperature_K": 347, "curie_weiss_temperature_K": 33, "model_keeps_the_order": true, "magnon_bandwidth_meV": 171, "fastest_magnon_speed_km_per_s": 20, "mean_spins_with_what_they_induce_μB": {"V": 1.78}, "chief_couplings": [{"pair": "V–V", "distance_Å": 2.9, "neighbours": 2, "spins": "parallel", "J_meV": 27.6}, {"pair": "V–V", "distance_Å": 2.92, "neighbours": 4, "spins": "opposed", "J_meV": -10.5}, {"pair": "V–V", "distance_Å": 5.8, "neighbours": 2, "spins": "parallel", "J_meV": -2.8}, {"pair": "V–V", "distance_Å": 7.74, "neighbours": 4, "spins": "opposed", "J_meV": 0.5}, {"pair": "V–V", "distance_Å": 7.74, "neighbours": 4, "spins": "opposed", "J_meV": -0.1}]}, "ground_state": {"method": "r²SCAN+U", "program": "dft", "energy_above_hull_meV_per_atom": 179, "magnetic_order": "antiferromagnetic"}, "notes_on_the_results": {"notes": ["An oxide or a halide without a gap is often a false metal, whose couplings can be far from the real crystal's.", "In this calculation it is a metal.", "All of one atom's couplings add up to: V +89.7 meV. In such a sum each counts as positive where it favours this order. The model fades them out between 12 and 24 Å, and each sum is of the faded ones, though the chief couplings are given whole. In the model, parallel spins lie 41 meV per spin above this order, with the structure held.", "In the model this order is stable against every small turn, so no spiral, canting or other order lies lower.", "In one direction its order has next to no stiffness, since its layers or chains are hardly coupled or since couplings cancel, and a lone layer or chain of such spins never quite orders. So the Monte Carlo's figure is only an estimate: the temperature at which the order spreads across the finite sample that was simulated, or across one of its layers. Whether and where the real crystal orders would depend on its anisotropy and on quantum fluctuations, which are left out.", "The magnons are from linear spin-wave theory without anisotropy. The long waves' speed in the slowest direction couldn't be settled. The higher magnons would be broadened by the electrons' spin flips.", "The response is on a k-mesh of 1,080 points, with a smearing of 0.1 eV.", "A metal's distant couplings converge slowly. In our test on 142 metals of up to 16 atoms, by the force theorem, a k-mesh 1.5 times as fine, with the couplings faded out by 36 Å, changed the mean-field temperature by a median 1%. It changed those stiffnesses and magnon speeds that we would give as values by a median 3%, and one in ten by over 14%, and it reversed the order's stability against small turns in 9 of the metals.", "The remaining notes are on the crystal's structure and ground state.", "The crystal's relaxation began in space group R-3m with 4 atoms in the primitive cell, and didn't keep that symmetry.", "The crystal comes out as a metal with its U, which suits insulators: a U favours moments, and an order of charges or orbitals that would open a gap can be missed."]}, "run_times": {"this_property": ["r²SCAN single point (8 atoms, 200 k-points, spin-polarised, light settings): 13 s on 4 vCPUs (AMD EPYC).", "r²SCAN single point with exchange couplings (8 atoms, 1,080 k-points, spin-polarised): 6.2 min on 8 vCPUs (Intel Xeon).", "UppASD, classical Heisenberg Monte Carlo temperature scan with the model's ground state and spin waves (2 spins and 1,242 couplings per cell, supercells of some thousands of spins): 8.8 min on 2 vCPUs (AMD EPYC).", "Together these used 68 vCPU-minutes."]}}